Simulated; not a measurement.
{"formula": "Nb2CoAs", "space_group": "P2_1/m", "property": "orbital make-up of the electronic states", "method": {"name": "r²SCAN, with Löwdin's projections of the states", "program": "our DFT code", "known_error": "In our tests on 61 crystals, our DFT code and VASP agreed within 0.05 eV on a centre and 1 point on a share nine times in ten, but another choice of orbitals often changes a share by 10 to 60% of itself, and typically moves a centre by 0.1 eV, or by 0.3 for an early metal's d and 0.7 for a metal's p."}, "notes": ["Our DFT code projects the states on free atoms' orbitals, made orthogonal by Löwdin's method, and our own script averages over energy, so counts and shares are approximate.", "A shell's centre is the mean energy of the middle 80% of its filled states, over all its element's atoms, and its marks are the means around their 10% and 90% points. Its count includes its share of the bonds, so a formally empty shell has one too.", "Energies are from the Fermi level, and states are counted down to −12 eV, or −17 for Nb 4d, As 4s and As 4p. A shell may have gaps between its marks, so its centre is a mean and needn't be a level. Weight in a distant band can pull a mark far out, and the centre too.", "Densities of states are of both spins, and are converged to about 5%, except beside narrow peaks and in dips. Those at the Fermi level are averaged over about 0.1 eV, so beside a steep edge they take in its tail.", "The rest of the states lies in shells that aren't named, such as most elements' outer s, or in no orbital, as between the atoms. Most metals' empty p shells aren't projected on, so their neighbours' counts and shares take in part of that weight.", "The remaining notes are on the crystal's structure and ground state.", "r²SCAN puts the magnetic metals Cr, Fe and Co too low in energy beside many of their compounds, so one that has been made can seem unstable, most of all where that element is among its competing phases.", "A non-collinear magnetic order, of which none was calculated, may be lower.", "r²SCAN can give a metal moments that are too large, or that the real one lacks, and can choose the wrong order."], "caution": "The crystal's structure or ground state is in some doubt; see the notes after the results.", "values": {"filled_shells": {"Nb 4d": {"electrons_per_atom": 4.3, "centre_eV": -2.63, "lower_mark_eV": -5.9, "upper_mark_eV": -0.6}, "Co 3d": {"electrons_per_atom": 7.8, "centre_eV": -2.34, "lower_mark_eV": -4.1, "upper_mark_eV": -0.8}, "As 4s": {"electrons_per_atom": 1.5, "centre_eV": -12.7, "lower_mark_eV": -13.2, "upper_mark_eV": -8.5}, "As 4p": {"electrons_per_atom": 3.6, "centre_eV": -4.93, "lower_mark_eV": -6.6, "upper_mark_eV": -1.8}}, "states_at_the_fermi_level_per_eV_per_atom": 0.44, "mean_states_per_eV_per_atom_in_ranges_from_the_fermi_level": {"−1.5 to 0 eV": 0.8, "−0.3 to 0 eV": 0.56, "0 to 0.3 eV": 0.53, "0 to 1.5 eV": 0.69}, "shares_at_the_fermi_level_percent": {"Nb 4d": 54, "Co 3d": 36, "As 4p": 4, "the rest": 5}, "states_at_the_fermi_level_per_eV_per_atom_of_its_element": {"Nb 4d": 0.48, "Co 3d": 0.65, "As 4s": 0.007, "As 4p": 0.073}}, "structure": {"cell": {"a": 5.067, "b": 3.624, "c": 7.179, "beta": 110.29}, "sites": [["Nb", "2e", 0.2066, 0.25, 0.4193], ["Nb", "2e", 0.738, 0.25, 0.9356], ["Co", "2e", 0.1317, 0.25, 0.7946], ["As", "2e", 0.6298, 0.25, 0.288]], "relaxed_in": "r²SCAN", "starting_structure": "a calculated one from the Alexandria database"}, "ground_state": {"method": "r²SCAN", "program": "our DFT code", "energy_above_hull_meV_per_atom": 34, "magnetic_order": "antiferromagnetic", "kind_of_order_is_decided_in_this_method": false}, "notes_on_the_results": {"notes": ["Within 1.5 eV of the Fermi level the density of states, per eV and atom and averaged over about 0.1 eV, is highest (1.06) at the lower end of that range. Within 1.5 eV of the Fermi level it is lowest (0.44) at the Fermi level.", "The remaining notes are on the crystal's structure and ground state.", "The magnetic order is undecided, since the lowest states are too close to rank with confidence.", "In its magnetic order, a distortion shifts atoms by up to 0.03 Å, which is averaged out in the structure that is given."]}, "run_times": {"this_property": ["Our DFT code, r²SCAN single point with density of states (32 atoms, 120 k-points, 756-point k-mesh for the density of states, spin-polarised): 13 min on 16 vCPUs (AMD EPYC)."]}}